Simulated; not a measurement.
{"formula": "Ba5Dy8Zn4O21", "space_group": "I4/m", "property": "refractive index and optical absorption", "method": {"name": "r²SCAN by independent particles, moved to HSE06's gap, without excitons, local fields, phonons or spin–orbit coupling", "program": "our DFT code", "known_error": "We have no test with 4f electrons held in the core, and in our tests on 54 other crystals with direct gaps over 1.2 eV, it missed the refractive index measured below the gap by 3% on average."}, "notes": ["The 4f electrons of Dy are held in the core, so every transition from or to them is missing, and the real crystal can absorb light below these onsets.", "Coordinates of k are in the reciprocal axes of the conventional cell.", "The remaining notes are on the crystal's structure and ground state.", "Dy is calculated as trivalent, with its 4f electrons held in the core, so their moment and levels are left out. Its PAW file is pslibrary's, regenerated with an added f projector that was set by agreement with VASP.", "The gap in r²SCAN is usually too narrow, but the 4f levels that are left out, above all Pr's and Tb's, can really lie inside a wide gap, and make the real one narrower still."], "structure": {"cell": {"a": 13.743, "c": 5.701}, "sites": [["Ba", "2a", 0, 0, 0], ["Ba", "8h", 0.1392, 0.4649, 0], ["Dy", "8h", 0.1676, 0.7527, 0], ["Dy", "8h", 0.3571, 0.5881, 0], ["Zn", "8h", 0.0406, 0.2509, 0], ["O", "2b", 0, 0, 0.5], ["O", "8h", 0.037, 0.6284, 0], ["O", "16i", 0.0476, 0.8221, 0.2491], ["O", "16i", 0.1476, 0.2583, 0.2467]], "relaxed_in": "r²SCAN", "starting_structure": "a measured one from the Crystallography Open Database"}, "values": {"refractive_index_at_long_wavelengths": 1.98, "electronic_permittivity": 3.93, "refractive_index_at_589_nm": 2.02, "refractive_index_at_589_nm_by_polarisation": {"across c": 2.02, "along c": 2.01}, "birefringence_at_long_wavelengths": 0.011, "birefringence_at_589_nm": 0.011, "abbe_number": 42, "onset_of_direct_absorption_at_1_per_μm_eV": 5.41, "onset_above_band_gap_eV": 0.55, "onset_of_direct_absorption_at_10_per_μm_eV": 5.96, "direct_absorption_at_589_nm_per_μm": 0, "efficiency_of_an_ideal_solar_cell_0.5_μm_thick_by_direct_absorption_percent": 0.0}, "ground_state": {"method": "r²SCAN", "program": "our DFT code", "energy_above_hull_meV_per_atom": 0, "magnetic_order_without_4f_moments": "none"}, "notes_on_the_results": {"notes": ["Every transition is moved up by 1.03 eV, which makes the least direct gap 4.93 eV, as in HSE06. The band gap in HSE06 is 4.86 eV, and without phonons nothing is absorbed between the two.", "The transition across r²SCAN's least direct gap, at the zone-boundary point k = (0.5, 0.5, 0), is forbidden or nearly so: its Kane energy 2|p|²/m is under 0.01 eV. The first transition at that point whose mean Kane energy is 1 eV or more lies 1.40 eV higher.", "Direct absorption that is under 1 per μm, but can still matter in a thick piece, begins at the least direct gap of 4.93 eV.", "Some polarisation reaches 1 per μm at 5.34 eV, and at 5.44 eV all of them do, a spread of 0.11 eV. By axis, it is first reached at 5.44 eV across c and 5.34 eV along c.", "Up to 12 eV, the mean ε₂, smoothed by 0.1 eV, has a peak of 5.4 at 9.1 eV.", "The onsets share the error of HSE06's gap. In our tests on crystals other than halides to which it gave 4 to 6 eV, HSE06 missed 14 measured band gaps by 0.4 eV on average, nearly always too narrow, and 28 edges of absorption by as much, either way."]}, "run_times": {"this_property": ["Our DFT code, HSE06 single point with band energies (38 atoms, 24 k-points, bands at 1 k-point): 6.3 min on 16 vCPUs (AMD EPYC).", "Our DFT code, r²SCAN single point with independent-particle optics (38 atoms, 45 k-points, 336 bands, k·p interpolation between the k-points): 64 s on 16 vCPUs (AMD EPYC).", "Our DFT code, r²SCAN single point with independent-particle optics (38 atoms, 45 k-points, 1 k-point for the optics, 131 empty bands): 23 s on 16 vCPUs (AMD EPYC).", "Together these used 2.1 vCPU-hours."]}}